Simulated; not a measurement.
{"formula": "Ag3HfF7", "space_group": "Cm", "property": "phonon spectrum", "method": {"name": "harmonic phonons by finite displacements in r²SCAN", "program": "Our DFT code for the forces and phonopy 4.13 for the interpolation, with our own scripts for the force constants and sums", "known_error": "In our tests of r²SCAN, 11 of 136 crystals with a measured structure had an imaginary mode, and in 7 crystals whose lowest mode was at 20i to 73i cm⁻¹, VASP's lay within 9 cm⁻¹ of it."}, "notes": ["The LO–TO splitting is from Born charges and ε∞ found by perturbation theory in our DFT code with r²SCAN.", "The optical frequencies at Γ are without the shift of the longitudinal modes.", "The zone's boundary is listed only where a wave doubles the cell.", "A negative frequency is an imaginary one.", "Wavevectors q are in the reciprocal axes of the conventional cell.", "The values leave out spin–orbit coupling.", "The remaining notes are on the crystal's structure and ground state.", "r²SCAN puts Cu's and Ag's filled d levels too high, so such a compound's gap is typically 1 to 2 eV too narrow, and can close."], "caution": "Some of these results are doubtful; see the notes after them.", "values": {"has_imaginary_modes": null, "highest_frequency_cm-1": 559, "optical_frequencies_at_gamma_cm-1": [20, 45, 54, 64, 81, 91, 96, 102, 109, 114, 122, 145, 153, 158, 208, 211, 225, 251, 257, 268, 285, 335, 340, 355, 395, 402, 424, 433, 451, 555], "highest_longitudinal_frequency_at_gamma_cm-1": 559, "frequencies_at_zone_boundary_cm-1": {"q = (0, 0, 1/2)": [5, 33, 39, 48, 51, 54, 74, 74, 91, 94, 102, 107, 112, 114, 137, 151, 164, 214, 218, 225, 238, 264, 269, 285, 339, 348, 365, 402, 409, 431, 452, 494, 553], "q = (1/2, 1/2, 1/2)": [10, 37, 45, 51, 54, 61, 70, 77, 83, 100, 104, 119, 126, 136, 149, 158, 170, 199, 226, 231, 251, 263, 281, 298, 335, 349, 355, 397, 404, 432, 447, 467, 552], "q = (1, 0, 1/2)": [16, 32, 42, 49, 64, 71, 72, 80, 86, 99, 109, 115, 120, 146, 147, 162, 186, 193, 244, 256, 257, 269, 280, 296, 309, 353, 362, 402, 405, 425, 442, 454, 552], "q = (1, 0, 0)": [20, 35, 54, 56, 63, 63, 72, 74, 77, 108, 119, 120, 141, 147, 153, 163, 163, 202, 246, 248, 249, 264, 272, 313, 331, 338, 369, 408, 409, 416, 440, 461, 547], "q = (1/2, 1/2, 0)": [29, 35, 37, 45, 49, 62, 73, 92, 94, 107, 110, 113, 121, 131, 137, 148, 164, 205, 222, 231, 254, 259, 289, 309, 334, 339, 354, 404, 416, 417, 436, 489, 552]}, "dispersion_cm-1": {"(ζ, 0, 0)": {"ζ = 0": [0, 0, 0, 20, 45, 54, 65, 81, 91, 96, 102, 109, 116, 122, 145, 155, 165, 208, 211, 225, 252, 266, 285, 309, 338, 340, 357, 402, 404, 429, 451, 493, 557], "ζ = 1/2*": [32, 32, 45, 48, 58, 58, 78, 79, 100, 101, 110, 116, 117, 132, 141, 152, 159, 208, 224, 237, 253, 268, 270, 316, 330, 339, 358, 406, 408, 421, 457, 475, 552], "ζ = 1": [20, 35, 54, 56, 63, 63, 72, 74, 77, 108, 119, 120, 141, 147, 153, 163, 163, 202, 246, 248, 249, 264, 272, 313, 331, 338, 369, 408, 409, 416, 440, 461, 547]}, "(0, ζ, 0)": {"ζ = 0": [0, 0, 0, 41, 45, 58, 64, 81, 93, 96, 102, 114, 116, 122, 148, 153, 158, 211, 211, 251, 257, 257, 268, 302, 335, 341, 355, 395, 424, 428, 433, 482, 555], "ζ = 1/2*": [23, 36, 37, 49, 52, 61, 72, 81, 85, 103, 114, 116, 128, 130, 144, 158, 161, 201, 235, 250, 255, 258, 269, 310, 332, 340, 357, 400, 420, 423, 434, 473, 552], "ζ = 1": [20, 35, 54, 56, 63, 63, 72, 74, 77, 108, 119, 120, 141, 147, 153, 163, 163, 202, 246, 248, 249, 264, 272, 313, 331, 338, 369, 408, 409, 416, 440, 461, 547]}, "(0, 0, ζ)": {"ζ = 0": [0, 0, 0, 20, 45, 54, 74, 86, 91, 98, 102, 109, 116, 122, 145, 153, 167, 208, 212, 225, 257, 268, 285, 289, 335, 340, 361, 395, 402, 433, 451, 489, 556], "ζ = 1/6*": [-13, 16, 31, 35, 45, 53, 74, 84, 89, 99, 99, 106, 114, 122, 145, 152, 165, 211, 214, 224, 252, 267, 281, 288, 336, 342, 362, 397, 404, 432, 451, 490, 555], "ζ = 1/4": [-10, 24, 34, 41, 52, 53, 72, 85, 87, 94, 99, 105, 112, 121, 146, 150, 164, 214, 215, 224, 247, 267, 276, 287, 337, 344, 363, 399, 406, 432, 451, 491, 555], "ζ = 1/2": [5, 33, 39, 48, 51, 54, 74, 74, 91, 94, 102, 107, 112, 114, 137, 151, 164, 214, 218, 225, 238, 264, 269, 285, 339, 348, 365, 402, 409, 431, 452, 494, 553]}}, "density_of_states": {"bin_width_cm-1": 40, "percent_of_modes": [7, 16, 14, 11, 4, 7, 9, 4, 8, 2, 9, 5, 1, 3], "percent_imaginary": 0.1}, "mean_frequency_cm-1": null, "zero_point_energy_meV_per_atom": null, "vibrational_entropy_J_per_K_mol_atoms": null, "isochoric_heat_capacity_J_per_K_mol_atoms": null}, "structure": {"cell": {"a": 7.723, "b": 7.587, "c": 6.26, "beta": 119.99}, "sites": [["Ag", "2a", 0, 0, 0], ["Ag", "4b", 0.0086, 0.2142, 0.6043], ["Hf", "2a", 0.5547, 0, 0.1056], ["F", "2a", 0.3402, 0, 0.2049], ["F", "2a", 0.6288, 0, 0.8291], ["F", "2a", 0.8664, 0, 0.2779], ["F", "4b", 0.1432, 0.2883, 0.3343], ["F", "4b", 0.364, 0.1878, 0.8619]], "relaxed_in": "r²SCAN", "starting_structure": "a calculated one from the Alexandria database"}, "ground_state": {"method": "r²SCAN", "program": "our DFT code", "energy_above_hull_meV_per_atom": 14, "magnetic_order": "none"}, "notes_on_the_results": {"notes": ["The force constants are from frozen waves at 6 distinct wavevectors, on a superlattice that is at least 10 Å across. One more wave was calculated, where the interpolation was imaginary.", "It isn't settled whether any mode is imaginary. The lowest calculated mode is 10i cm⁻¹ at q = (0, 0, 1/4). That mode's stiffness is within the calculation's noise of zero. It has 52% of its kinetic energy on Ag, 29% on F and 18% on Hf, and moves the atoms mostly along b. F moves furthest.", "The sums over the modes don't count as values, since they need every mode to be real, which is in doubt. With every imaginary mode taken as a real one of the same size, the sums over the zone give a mean frequency of 214 cm⁻¹, a zero-point energy of 39.7 meV per atom, and at 298 K an entropy of 33.3 and a heat capacity of 22.2 J/(K·mol of atoms). The lowest gap in the spectrum runs from 186 to 193 cm⁻¹.", "The dispersion's lines are in the reciprocal axes of the conventional cell, and run from Γ up to the wave that doubles the primitive cell. A point with * is interpolated, which is least sure for the lowest branches, and can make a real mode imaginary. At ζ = 0 the longitudinal modes have their shift for that direction. A mode with * that lies below the lowest calculated one may be the interpolation's own error. Here the interpolation may well make the lowest modes too soft."]}, "run_times": {"this_property": ["Our DFT code, r²SCAN single point, 2 runs (11 atoms, 192 k-points): 26 s each on 4 vCPUs (AMD EPYC).", "Our DFT code, r²SCAN single point, 180 runs: from 8 s (11 atoms, 192 k-points) to 60 s (44 atoms, 48 k-points) on 16 vCPUs, summing to 64 min.", "Our DFT code, r²SCAN DFPT permittivity and Born charges with their ground state (11 atoms, 100 k-points, further k-points of its own for the field's response): 28 s on 16 vCPUs (AMD EPYC).", "phonopy, phonon spectrum and thermal properties from given force constants (11 atoms): 4 s on 4 vCPUs (AMD EPYC).", "phonopy, phonon density of states from given force constants (11 atoms): 3 s on 4 vCPUs (AMD EPYC).", "phonopy, phonon dispersion from given force constants (11 atoms): 2 s on 4 vCPUs (AMD EPYC).", "Together these used 17 vCPU-hours."]}}